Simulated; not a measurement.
{"material": "Pmc2₁ AlGaN₂(010) on Fm-3m Ni(100)", "what": "A dielectric film's permittivity, and the inverse capacitance of its ideal interface, calculated in r²SCAN+rVV10", "check_against_measurements": "The interface capacitance from this method failed its check against measurements, so it is only an ideal, abrupt interface's and shouldn't be taken for a real device's. On six measured capacitors it did worse than guessing, being about 60 m²/F too low for two of amorphous Al₂O₃, for which sapphire stood in, and from 7 too low to 9 too high for the others. The permittivities were far better than guessing, but also missed the bars that were set beforehand: the static one through a few crystals with soft modes, and the electronic one narrowly.", "cell": {"method": "Both lattices are from r²SCAN+rVV10 in VASP, and the electrode is strained to fit the film. This is the pair's smallest fit, whose faces needn't be those that would grow. The learned potential PET-MAD, with D3's dispersion, relaxed 32 placings and chose the endings and how the two lie. The potential has no spin, so it held the electrode rigid, with stand-ins for any Fe or Co. r²SCAN+rVV10 in our DFT code then relaxed the stack to 0.01 eV/Å, within any symmetry that it nearly had, and with the electrode's last 3 Å held where that potential left it. In DFT the electrode started as a ferromagnet. It wasn't searched for unstable modes, and nothing tests whether the two would react.", "film": {"bulk_lattice_lengths_A": [3.141, 5.435, 5.088], "atoms": 96, "thickness_between_outer_atoms_A": 19.9, "plane_at_the_interface_before_relaxing": "3 N and 3 Ga"}, "electrode": {"bulk_lattice_lengths_A": [3.469, 3.469, 3.469], "atoms": 48, "thickness_between_outer_atoms_A": 8.8, "plane_at_the_interface_before_relaxing": "8 Ni", "strain_in_the_plane": "+3.7% and −4.0%"}, "shortest_distance_across": "1.95 Å, from the electrode's Ni to the film's N"}, "warnings": ["The film is one ordered cell that stands in for an alloy, and its face is named on that cell's axes."], "definitions": "The permittivity is along the film's normal. For a film of thickness t, 1/C per area is t/(ε ε₀) plus this one interface's inverse capacitance, and a capacitor's other interface adds its own. t counts from where the film would begin if all its atoms had the density of its middle, and each Å by which that plane is moved into the film adds 11.29/ε m²/F. A negative value only means that the film acts thinner than t. The added oxide thickness is the same quantity in Å of SiO₂. The electrode's imperfect screening is included. A small part of that, the Fermi level's rise within its bands, was worked out from its levels outside the program. Here t counts from 0.90 Å above the electrode's highest atom. Our DFT code's own output counts t from the input's dielectric_boundary, midway between the two sides, and lacks that small part, so it prints another value.", "with_relaxed_ions": {"method": "r²SCAN+rVV10, on 5×3 k-points with 0.15 eV of Gaussian smearing. A charged sheet over the film draws in 3×10¹² electrons per cm², and the values come from a straight line through the potential's change in the film. The ions relax in its field, at 0 K, with the film free along its normal and in shear but clamped in its plane. Constant forces cancel those that the first relaxation left.", "program": "Our DFT code (PAW, 500 eV)", "known_error": "The permittivity was a median of 4% from measurements at room temperature, on 39 crystals, but four of the five measured above 30 came out 18 to 110% too high. The inverse capacitance failed its check, and in trials on about 40 stacks a thicker film, a tighter relaxation or an electrode's finer k-mesh moved it by up to 0.8 m²/F, but for one that then fell into another structure.", "warnings": ["Some of these results are doubtful; see the notes after them."], "moment_of_the_cell_bohr_magnetons": 34.7, "errors_from_the_lines_bend_and_any_leak_alone": {"permittivity": 0.2, "inverse_capacitance_m2_per_F": 0.3}, "static_permittivity": 8.77, "inverse_interface_capacitance_m2_per_F": -1.1, "added_oxide_thickness_A": -0.4, "notes_on_the_results": {"warnings": ["The gate stack's results may be inaccurate because the permittivity varies by 1.9% near the middle of the film. Use a thicker film of one material."]}}, "with_frozen_ions": {"method": "r²SCAN+rVV10, on 5×3 k-points with 0.15 eV of Gaussian smearing. A charged sheet over the film draws in 3×10¹² electrons per cm², and the values come from a straight line through the potential's change in the film. The ions are frozen.", "program": "Our DFT code (PAW, 500 eV)", "known_error": "The permittivity was 5% too high on average, against 36 measured crystals. This inverse capacitance wasn't compared with measurements. A k-mesh twice as fine moved it by up to 0.3 m²/F on ten electrodes. VASP repeated it within 0.5 on five of the six stacks that had a value in both codes.", "warnings": ["Some of these results are doubtful; see the notes after them."], "moment_of_the_cell_bohr_magnetons": 34.7, "errors_from_the_lines_bend_and_any_leak_alone": {"permittivity": 0.05, "inverse_capacitance_m2_per_F": 0.3}, "electronic_permittivity": 4.76, "inverse_interface_capacitance_m2_per_F": -1.8, "added_oxide_thickness_A": -0.6, "notes_on_the_results": {"warnings": ["The gate stack's results may be inaccurate because the permittivity varies by 1.2% near the middle of the film. Use a thicker film of one material."]}}, "bulk_crystal": {"method": "The dielectric response of the film's bulk crystal in r²SCAN+rVV10, along the film's normal, at 0 K and in a fixed cell", "program": "our DFT code", "known_error": "Against measurements, the electronic value was 5% too high on average (41 crystals). The static one was a median of 5% off (43), but up to 60% too high where a mode is soft, and over three times too high in rutile.", "pressure_at_this_lattice_GPa": -0.4, "static_permittivity": 8.62, "electronic_permittivity": 4.74}, "structure": {"about": "As relaxed above. The first 96 atoms are the film's.", "cell_in_the_plane_A": [[0.0, 5.088], [-9.424, 0.0]], "symbols": "Ga N Al N N Al N Ga Ga N Al N N Al N Ga Ga N Al N N Al N Ga Ga N Al N N Al N Ga Ga N Al N N Al N Ga Ga N Al N N Al N Ga Ga N Al N N Al N Ga Ga N Al N N Al N Ga Ga N Al N N Al N Ga Ga N Al N N Al N Ga Ga N Al N N Al N Ga Ga N Al N N Al N Ga Ni Ni Ni Ni Ni Ni Ni Ni Ni Ni Ni Ni Ni Ni Ni Ni Ni Ni Ni Ni Ni Ni Ni Ni Ni Ni Ni Ni Ni Ni Ni Ni Ni Ni Ni Ni Ni Ni Ni Ni Ni Ni Ni Ni Ni Ni Ni Ni", "positions_A": "-6.28 -0.07 36.28; -6.28 1.73 36.48; -4.71 2.30 35.72; -4.71 4.19 35.61; -4.71 1.67 33.87; -4.71 -0.21 33.79; -6.28 4.28 32.96; -6.28 2.31 32.95; -6.28 -0.22 31.10; -6.28 1.74 31.08; -4.71 2.32 30.21; -4.71 4.21 30.17; -4.71 1.67 28.44; -4.71 -0.22 28.40; -6.28 4.28 27.53; -6.28 2.32 27.51; -6.28 -0.22 25.68; -6.28 1.74 25.65; -4.71 2.32 24.78; -4.71 4.21 24.74; -4.71 1.66 23.01; -4.71 -0.23 22.97; -6.28 4.28 22.10; -6.28 2.32 22.09; -6.28 4.86 20.25; -6.28 1.73 20.24; -4.72 2.32 19.37; -4.72 4.20 19.30; -4.73 1.63 17.61; -4.73 4.84 17.52; -6.28 4.24 16.59; -6.28 2.28 16.63; -3.14 -0.07 36.28; -3.14 1.73 36.48; -1.57 2.30 35.72; -1.57 4.19 35.61; -1.57 1.67 33.87; -1.57 -0.21 33.79; -3.14 4.28 32.96; -3.14 2.31 32.95; -3.14 -0.22 31.10; -3.14 1.74 31.08; -1.57 2.32 30.21; -1.57 4.21 30.17; -1.57 1.67 28.44; -1.57 -0.22 28.40; -3.14 4.28 27.53; -3.14 2.32 27.51; -3.14 -0.22 25.68; -3.14 1.74 25.65; -1.57 2.32 24.78; -1.57 4.21 24.74; -1.57 1.66 23.01; -1.57 -0.23 22.97; -3.14 4.28 22.09; -3.14 2.32 22.08; -3.14 4.86 20.23; -3.14 1.73 20.23; -1.57 2.32 19.36; -1.57 4.20 19.30; -1.57 1.63 17.61; -1.57 -0.25 17.51; -3.16 4.23 16.70; -3.16 2.29 16.68; 0.00 -0.07 36.28; -9.42 1.73 36.48; -7.85 2.30 35.72; -7.85 4.19 35.61; -7.85 1.67 33.87; -7.85 -0.21 33.79; 0.00 4.28 32.96; 0.00 2.31 32.95; 0.00 -0.22 31.10; 0.00 1.74 31.08; -7.85 2.32 30.21; -7.85 4.21 30.17; -7.85 1.67 28.44; -7.85 -0.22 28.40; 0.00 4.28 27.53; 0.00 2.32 27.51; 0.00 -0.22 25.68; 0.00 1.74 25.65; -7.85 2.32 24.78; -7.85 4.21 24.74; -7.86 1.66 23.01; -7.86 -0.23 22.97; 0.00 4.28 22.09; 0.00 2.32 22.08; -9.42 4.86 20.23; -9.42 1.73 20.23; -7.85 2.32 19.37; -7.84 4.20 19.30; -7.84 1.63 17.61; -7.84 4.84 17.52; 0.02 4.23 16.70; -9.41 2.29 16.68; -1.57 0.38 6.00; -2.75 4.20 7.74; -1.57 0.39 9.48; -2.76 4.19 11.19; -1.57 0.31 12.92; -2.76 4.22 14.79; -8.64 0.38 6.00; -0.39 4.20 7.74; -8.64 0.39 9.48; -0.39 4.19 11.19; -8.63 0.33 12.95; -0.39 4.22 14.79; -6.28 0.38 6.00; -7.46 4.20 7.74; -6.28 0.39 9.48; -7.45 4.20 11.21; -6.28 0.37 12.98; -7.45 4.24 14.84; -3.93 0.38 6.00; -5.11 4.20 7.74; -3.93 0.39 9.48; -5.11 4.20 11.21; -3.94 0.33 12.95; -5.11 4.24 14.84; -1.57 2.93 6.00; -2.75 1.65 7.74; -1.57 2.92 9.48; -2.75 1.65 11.23; -1.57 2.99 12.93; -2.73 1.64 14.47; -8.64 2.93 6.00; -0.39 1.65 7.74; -8.64 2.92 9.48; -0.39 1.65 11.23; -8.63 2.98 12.95; -0.41 1.64 14.47; -6.28 2.93 6.00; -7.46 1.65 7.74; -6.28 2.92 9.48; -7.46 1.66 11.24; -6.28 2.97 12.98; -7.48 1.68 14.58; -3.93 2.93 6.00; -5.11 1.65 7.74; -3.93 2.92 9.48; -5.11 1.66 11.24; -3.94 2.98 12.95; -5.08 1.68 14.58"}, "run_times": ["structure search with the learned potential PET-MAD and D3 (144 atoms): 282 s on 16 vCPUs (Intel Xeon).", "r²SCAN+rVV10 relaxation of the stack in our DFT code (144 atoms): 579 s on 32 vCPUs (AMD EPYC).", "r²SCAN+rVV10 gating of the stack with frozen ions in our DFT code (144 atoms): 1,490 s on 32 vCPUs (AMD EPYC).", "r²SCAN+rVV10 gating of the stack with relaxed ions in our DFT code (144 atoms): 2,320 s on 60 vCPUs (Intel Xeon).", "r²SCAN+rVV10 dielectric response of the bulk crystal in our DFT code (8 atoms): 27 s on 16 vCPUs (AMD EPYC)."]}